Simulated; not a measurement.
{"film": "amorphous In–Ga–Zn oxide (In:Ga:Zn = 2:1:2)", "defect": "one added H", "series": "Added H atoms in amorphous In–Ga–Zn oxide (In:Ga:Zn = 2:1:2), from site to site", "method": "Plane-wave PAW DFT in our DFT code, at the one k-point (¼, ¼, ¼) and at the film's own fixed lattice. r²SCAN found the structures, with the middle of a smooth cutoff at 330 eV in the searches and then at 540 eV. HSE06, DD-PBE0 and HISS are single points at those structures, at 510 eV. DD-PBE0 has 1/ε∞ = 0.265 of exact exchange, by the film's calculated ε∞, and HISS is a double range-separated hybrid. An even number of electrons was relaxed without spin, and then tested for a lower magnetic state in r²SCAN, but in the hybrids only at saddles with a narrow gap. \"HSE06, relaxed\" is no single point, but has each structure converged again in HSE06. At each charge DFT relaxed starting structures about the site, and for a full shell that stayed there a learned potential proposed more. The lowest form at the site was taken, which needn't be the lowest in the cell. Where hops were searched, it then settled, step by step, into any lower minimum that it reaches with its electrons kept, either over less than 0.2 eV or, if that minimum is no hop away, by a way no higher than its lowest hop. Values are for the settled form unless they say otherwise. H was searched throughout one sphere, of radius 3.5 Å about an O, so its forms lie at different places. At +1 it's a hydroxyl. At −1 it was searched as H⁻ on metal, and separately as a hydroxyl beside two electrons that metals trap within 4.2 Å of the H, and a level takes the lower of those in each method unless it says otherwise. That second search mostly began by drawing two metals together as the O between them made way. It had no learned potential, hops or settling, so how fast its form arises is unknown, and charge 0 wasn't started from it. A hop moves an O or H by over 1.5 Å to another site, or changes what an H is bonded to. It keeps any trapped electrons at every minimum and saddle on its way, and in r²SCAN has a barrier back of at least 0.15 eV. Its barrier is r²SCAN's highest saddle over the start, with no zero-point energy or correction for images. Where it has several, those within 0.1 eV of that one were tested too, and some lower ones, as where its prefactor is large. Its rate adds the waiting time over any of them that lengthens the wait by a quarter or more in some method. An untested one may still be the slowest. A rate is along that one way, and counts no time in any minimum but the start. A hop's end may fall further. A single hop may be undone, so these aren't the activation energies of diffusion. Climbing-image nudged elastic bands (NEBs) ran towards the likeliest neighbouring minima. A saddle was sought at each hump, and any that converged was relaxed down both sides, until saddles, or NEBs with no hump, joined the two ends, or a few rounds had run. The lowest hops found are given, with each sort of end in turn. Rates are from harmonic transition-state theory with quantum modes and no thermal expansion, times Skodje and Truhlar's tunnelling factor for a parabolic barrier. A prefactor is one saddle's rate divided by exp(−barrier/kT), so it includes the zero-point energy, which the barrier leaves out. Every method's rate has r²SCAN's prefactor, in which any other mode within 15 cm⁻¹ of zero counts as 15. The modes are the whole cell's, at the lower cutoff. Structures and charges are r²SCAN's. In, Ga and Zn count as bonded to O within 2.65, 2.35 and 2.5 Å, and to H within 2.45, 2.2 and 2.25. A bond to O is broken or made if it passes that by 0.15 Å on both sides. Coordinates are in Å from the O, the vacant site, the H or the middle of two H.", "film's_making": "The film is modelled by 7 cubic, periodic and stoichiometric cells of 161 atoms, with no surface and no hydrogen of their own. A learned potential cooled each from a melt, at 10 K/ps from 1,900 to 700 K, at no pressure. 1 more of this film's cells was dropped for beginning to crystallise. r²SCAN relaxed the cells to zero pressure, though a cube keeps a shear stress of about 1 GPa, and aged them: it put a vacancy (neutral, and +2) or a proton at each O, or a hydride beside each metal atom, relaxed, undid that and relaxed again, and kept any form that was over 0.04 eV lower with no O–O or metal–metal bond. A wider search can still find lower ones. A sputtered or ALD film isn't made so, and its structure may differ.", "known_errors": "At 34 sites r²SCAN's search was repeated with twice the effort and another seed. Of their 50 lowest barriers, 37 stayed within 0.05 eV. The rest moved by a median of 24%, and three several-fold, mostly as the defect began in another form. At the full cutoff and with opposite finite differences, 12 hops' r²SCAN prefactors moved by 0.08 of a decade (root mean square; 20%), but the harmonic approximation itself wasn't tested. Converged again in cells eight times as large, in r²SCAN at the lower cutoff, 61 barriers moved by 0.10 eV (root mean square; 12% of their mean), and most where the defect rearranges the film widely. Nine more had saddles whose filled level lay over r²SCAN's conduction edge or within 0.3 eV of it, and at least four of those ionised. Even with their electrons kept at the defect, the nine fell by 25% on average (17% in HSE06 at those structures), and two by over 75%. At the same structures, 31 r²SCAN barriers differed in VASP by 0.05 eV (root mean square; 6%). Against the RPA at the same structures, 36 barriers of defects with H were on average 12% lower in r²SCAN, and 7 to 8% in HSE06 and DD-PBE0, while HISS's scattered by 12%. For 24 of bare vacancies, the root mean square difference was 5% in HSE06 and DD-PBE0, 10% in r²SCAN and 14% in HISS. ", "lab_check": "We found no measurement of single hops in a film, or of H⁻'s, so only H⁺'s long-range diffusion was tested. For H⁺ in crystalline In₂O₃, HSE06's diffusivity at 450 °C was 6 times the measured one, within our bar of 30 times, but its activation energy was 44% (0.21 eV) too high, which misses our bar of 25%. In amorphous InGaZnO₄, HSE06's diffusivity (a geometric mean of eight cells) was off from four measured ones by a factor of 12 (from the logarithms' root mean square), within the bar of 30, being about 12 times too low at 100 °C and 19 times too high at 400. Its activation energy was 54% (0.44 eV) over the slope through those four, which misses the bar of 25%, and the other methods' were 46 to 68% over. The search was widened after the first comparison, in which HSE06 had a factor of 14 and 61%. The four are from one study, by way of a later paper's figure, of films rich in H whose ratio we took to be 1:1:1, and don't lie on one line: deuterium's slope up to 200 °C is 0.89 eV, and H's from 300 °C is 1.29. In crystalline ZnO, where we set no bar as measured slopes disagree, HSE06's diffusivity at 300 °C was about 85 times two measured ones, which traps may lower. Models of films' anneals and transistors' drift that were built on like calculations have missed their tests against measurements.", "cell": {"atoms": "In28 Ga14 Zn28 O91", "side_Å": 12.62, "film's_density_g/cm³": 6.03}, "site": "cell 3, site 75, an O that was chosen at random, apart from its cell's others", "charges": [{"charge": "+1", "start": {"hydrogen_is": "a hydroxyl", "hydrogen": [{"nearest_O_Å": 0.983, "next_O_Å": 1.79, "between_those_O_Å": 2.77, "nearest_O's_metals": "Zn at 1.97 Å (5 O), In at 2.25 Å (6 O)", "Bader_charge_e": 0.59}]}, "search": "15 relaxations at neighbouring places, 29 NEBs and 35 saddles, after pooling with another search in this cell", "hops": [{"hop": "the proton moves to another O", "saddles_on_the_way": 3, "at_the_highest": "a rearrangement on the way", "H_moves_Å": [2.96], "film's_change": {"furthest_move": "Zn by 1.08 Å", "move_over_0.5_Å": "1 Zn, 1 Ga and 3 O", "bonds_broken": "1 In–O, 1 Ga–O and 2 Zn–O", "bonds_made": "1 In–O and 2 Zn–O"}, "saddle": {"its_unstable_mode_moves_most": "Zn", "hydrogen": [{"nearest_O_Å": 0.995, "next_O_Å": 1.61, "between_those_O_Å": 2.58, "nearest_O's_metals": "Zn at 1.93 Å (4 O), In at 2.28 Å (6 O), Zn at 2.42 Å (5 O)", "Bader_charge_e": 0.58}], "atoms_within_3.5_Å_of_the_moving_H_xyz": "H 0.00 0.00 0.00; O -0.33 -0.61 0.72; O 0.64 1.27 -0.77; Zn -0.78 1.05 1.61; Zn 0.18 -0.52 -2.04; Zn 2.00 -1.23 0.47; O 1.70 -1.48 -1.48; O -1.39 -1.74 -1.63; In -2.43 -1.33 0.21; Ga 2.14 1.81 0.16; O 0.97 2.40 1.63; O 3.10 0.35 0.75; Ga 0.00 2.50 -2.03; O 0.21 0.97 -3.27", "imaginary_wavenumber_cm⁻¹": 61}, "end": {"hydrogen_is": "a hydroxyl", "hydrogen": [{"nearest_O_Å": 1.007, "next_O_Å": 1.58, "between_those_O_Å": 2.56, "nearest_O's_metals": "Ga at 1.85 Å (4 O), Ga at 1.91 Å (5 O)", "Bader_charge_e": 0.61}]}, "end_over_the_start_eV": {"r²SCAN": 0.46, "HSE06": 0.48, "DD-PBE0": 0.48, "HISS": 0.47, "HSE06, relaxed": 0.48}, "barrier_eV": {"r²SCAN": 0.74, "HSE06": 0.81, "DD-PBE0": 0.81, "HISS": 0.82, "HSE06, relaxed": 0.82}, "barrier's_range_across_methods": {"eV": 0.08, "percent_of_their_mean": 10}, "zero-point_change_eV": 0.0, "rates": {"100 °C": {"prefactor_THz": 1.0, "log10_of_the_rate_per_second": {"r²SCAN": 2.0, "HSE06": 1.1, "DD-PBE0": 1.1, "HISS": 1.0, "HSE06, relaxed": 1.0}, "range_in_decades": 1.1, "H's_rate_over_D's": 1.1}, "250 °C": {"prefactor_THz": 1.0, "log10_of_the_rate_per_second": {"r²SCAN": 4.9, "HSE06": 4.3, "DD-PBE0": 4.2, "HISS": 4.2, "HSE06, relaxed": 4.1}, "range_in_decades": 0.8, "H's_rate_over_D's": 1.1}, "400 °C": {"prefactor_THz": 1.0, "log10_of_the_rate_per_second": {"r²SCAN": 6.5, "HSE06": 6.0, "DD-PBE0": 6.0, "HISS": 5.9, "HSE06, relaxed": 5.9}, "range_in_decades": 0.6, "H's_rate_over_D's": 1.1}}}, {"hop": "the proton moves to another O", "saddles_on_the_way": 1, "H_moves_Å": [1.94], "film's_change": {"furthest_move": "O by 0.87 Å", "move_over_0.5_Å": "2 O and 1 Zn", "bonds_broken": "1 In–O and 3 Zn–O", "bonds_made": "2 Zn–O"}, "saddle": {"its_unstable_mode_moves_most": "H", "hydrogen": [{"nearest_O_Å": 1.062, "next_O_Å": 1.52, "between_those_O_Å": 2.56, "nearest_O's_metals": "Ga at 1.94 Å (4 O), Ga at 1.98 Å (4 O), Zn at 2.11 Å (4 O)", "Bader_charge_e": 0.62}], "atoms_within_3.5_Å_of_the_moving_H_xyz": "H 0.00 0.00 0.00; O 0.21 0.39 0.97; O 0.15 -0.52 -1.42; Zn 0.13 1.40 -1.61; Ga 1.06 -1.29 1.43; Ga 1.32 2.03 0.95; O -0.35 -2.36 1.05; O 2.59 -1.17 0.38; O -1.50 2.32 -1.01; Zn -1.00 0.93 2.61; O -2.89 -0.56 -0.34; In -1.82 -1.27 -2.03; O 1.62 2.42 -0.78; Zn 2.29 -1.08 -1.81; In -2.68 -1.62 1.48", "imaginary_wavenumber_cm⁻¹": 120}, "end": {"hydrogen_is": "a hydroxyl", "hydrogen": [{"nearest_O_Å": 1.025, "next_O_Å": 1.66, "between_those_O_Å": 2.67, "nearest_O's_metals": "Ga at 1.94 Å (4 O), Ga at 2.03 Å (4 O), Zn at 2.12 Å (4 O)", "Bader_charge_e": 0.64}]}, "end_over_the_start_eV": {"r²SCAN": 0.43, "HSE06": 0.45, "DD-PBE0": 0.45, "HISS": 0.49, "HSE06, relaxed": 0.45}, "barrier_eV": {"r²SCAN": 0.8, "HSE06": 0.88, "DD-PBE0": 0.89, "HISS": 1.01, "HSE06, relaxed": 0.9}, "barrier's_range_across_methods": {"eV": 0.21, "percent_of_their_mean": 23}, "zero-point_change_eV": -0.09, "rates": {"100 °C": {"prefactor_THz": 120.0, "log10_of_the_rate_per_second": {"r²SCAN": 3.3, "HSE06": 2.2, "DD-PBE0": 2.0, "HISS": 0.5, "HSE06, relaxed": 2.0}, "range_in_decades": 2.8, "H's_rate_over_D's": 1.8}, "250 °C": {"prefactor_THz": 63.0, "log10_of_the_rate_per_second": {"r²SCAN": 6.1, "HSE06": 5.3, "DD-PBE0": 5.2, "HISS": 4.1, "HSE06, relaxed": 5.2}, "range_in_decades": 2.0, "H's_rate_over_D's": 1.5}, "400 °C": {"prefactor_THz": 45.0, "log10_of_the_rate_per_second": {"r²SCAN": 7.7, "HSE06": 7.1, "DD-PBE0": 7.0, "HISS": 6.1, "HSE06, relaxed": 6.9}, "range_in_decades": 1.6, "H's_rate_over_D's": 1.4}}}, {"hop": "the proton moves to another O", "saddles_on_the_way": 2, "at_the_highest": "H turns on its O", "H_moves_Å": [3.26], "film's_change": {"furthest_move": "Zn by 0.73 Å", "move_over_0.5_Å": "1 Zn and 2 O", "bonds_broken": "1 In–O and 2 Zn–O", "bonds_made": "2 Zn–O"}, "saddle": {"its_unstable_mode_moves_most": "H", "hydrogen": [{"nearest_O_Å": 0.964, "next_O_Å": 2.22, "between_those_O_Å": 2.86, "nearest_O's_metals": "Ga at 1.87 Å (4 O), Ga at 1.88 Å (4 O)", "Bader_charge_e": 0.57}], "atoms_within_3.5_Å_of_the_moving_H_xyz": "H 0.00 0.00 0.00; O 0.87 -0.41 -0.08; O -0.67 1.03 1.85; Ga 1.96 1.02 0.40; Ga 0.82 -1.97 -1.13; In -2.27 0.54 0.64; O -1.73 1.44 -1.17; O 1.07 2.58 0.04; O -0.42 -1.42 -2.45; O -0.50 -2.96 -0.23; Ga -0.71 -0.46 3.03; In -0.99 0.68 -2.98; O -2.24 -1.16 2.01; O 1.12 1.33 -2.78; Zn -2.00 -2.22 -1.36; Zn -0.15 2.91 1.60; O 2.43 0.87 2.12; O -3.26 -1.03 -0.42", "imaginary_wavenumber_cm⁻¹": 459}, "end": {"hydrogen_is": "a hydroxyl", "hydrogen": [{"nearest_O_Å": 0.982, "next_O_Å": 2.1, "between_those_O_Å": 3.05, "nearest_O's_metals": "Ga at 1.89 Å (4 O), Ga at 1.91 Å (4 O)", "Bader_charge_e": 0.61}]}, "end_over_the_start_eV": {"r²SCAN": 0.41, "HSE06": 0.34, "DD-PBE0": 0.34, "HISS": 0.35, "HSE06, relaxed": 0.35}, "barrier_eV": {"r²SCAN": 0.8, "HSE06": 0.69, "DD-PBE0": 0.69, "HISS": 0.66, "HSE06, relaxed": 0.71}, "barrier's_range_across_methods": {"eV": 0.15, "percent_of_their_mean": 21}, "zero-point_change_eV": -0.01, "rates": {"100 °C": {"prefactor_THz": 3.3, "log10_of_the_rate_per_second": {"r²SCAN": 1.7, "HSE06": 3.2, "DD-PBE0": 3.2, "HISS": 3.7, "HSE06, relaxed": 3.0}, "range_in_decades": 2.0, "H's_rate_over_D's": 1.5}, "250 °C": {"prefactor_THz": 3.3, "log10_of_the_rate_per_second": {"r²SCAN": 4.8, "HSE06": 5.8, "DD-PBE0": 5.9, "HISS": 6.2, "HSE06, relaxed": 5.7}, "range_in_decades": 1.4, "H's_rate_over_D's": 1.4}, "400 °C": {"prefactor_THz": 3.5, "log10_of_the_rate_per_second": {"r²SCAN": 6.5, "HSE06": 7.4, "DD-PBE0": 7.4, "HISS": 7.6, "HSE06, relaxed": 7.2}, "range_in_decades": 1.1, "H's_rate_over_D's": 1.3}}}, {"hop": "the proton moves to another O", "saddles_on_the_way": 1, "H_moves_Å": [1.96], "film's_change": {"furthest_move": "O by 0.82 Å", "move_over_0.5_Å": "2 O and 1 Zn", "bonds_broken": "1 In–O and 2 Zn–O", "bonds_made": "2 Zn–O"}, "saddle": {"its_unstable_mode_moves_most": "H", "hydrogen": [{"nearest_O_Å": 1.255, "next_O_Å": 1.28, "between_those_O_Å": 2.45, "nearest_O's_metals": "Zn at 2.06 Å (4 O), In at 2.14 Å (6 O), In at 2.16 Å (6 O)", "Bader_charge_e": 0.59}], "atoms_within_3.5_Å_of_the_moving_H_xyz": "H 0.00 0.00 0.00; O -1.22 0.04 0.28; O 0.95 -0.13 -0.84; In -1.02 -0.90 -1.66; Zn 1.14 1.80 -0.74; O 1.16 1.09 1.70; O 0.57 -1.83 1.65; Ga 1.89 -0.59 1.92; Zn -2.15 1.74 -0.45; In -1.72 -1.11 2.01; O -0.51 2.84 -0.38; O -0.34 -2.91 -0.99; O -2.00 0.95 -2.33; Zn 3.09 -0.63 -1.18; Ga 0.83 -3.24 0.52", "imaginary_wavenumber_cm⁻¹": 1378}, "end": {"hydrogen_is": "a hydroxyl", "hydrogen": [{"nearest_O_Å": 0.99, "next_O_Å": 1.83, "between_those_O_Å": 2.81, "nearest_O's_metals": "Zn at 2.13 Å (4 O), In at 2.21 Å (6 O), In at 2.21 Å (6 O)", "Bader_charge_e": 0.61}]}, "end_over_the_start_eV": {"r²SCAN": 0.03, "HSE06": 0.01, "DD-PBE0": 0.01, "HISS": 0.01, "HSE06, relaxed": 0.02}, "barrier_eV": {"r²SCAN": 1.03, "HSE06": 1.1, "DD-PBE0": 1.12, "HISS": 1.25, "HSE06, relaxed": 1.11}, "barrier's_range_across_methods": {"eV": 0.21, "percent_of_their_mean": 19}, "zero-point_change_eV": -0.14, "rates": {"100 °C": {"prefactor_THz": 670.0, "log10_of_the_rate_per_second": {"r²SCAN": 0.9, "HSE06": 0.0, "DD-PBE0": -0.2, "HISS": -2.0, "HSE06, relaxed": -0.2}, "range_in_decades": 2.9, "H's_rate_over_D's": 9.9}, "250 °C": {"prefactor_THz": 82.0, "log10_of_the_rate_per_second": {"r²SCAN": 4.0, "HSE06": 3.4, "DD-PBE0": 3.2, "HISS": 1.9, "HSE06, relaxed": 3.2}, "range_in_decades": 2.1, "H's_rate_over_D's": 3.7}, "400 °C": {"prefactor_THz": 35.0, "log10_of_the_rate_per_second": {"r²SCAN": 5.8, "HSE06": 5.3, "DD-PBE0": 5.2, "HISS": 4.2, "HSE06, relaxed": 5.2}, "range_in_decades": 1.6, "H's_rate_over_D's": 2.7}}}]}, {"charge": "−1", "start": {"hydrogen_is": "H on metal", "hydrogen": [{"nearest_O_Å": 2.48, "its_metals": "Ga at 1.60 Å (3 O), Ga at 2.12 Å (4 O)", "Bader_charge_e": -0.44}]}, "search": "22 relaxations at neighbouring places, 15 NEBs and 22 saddles", "ionising": "It can give electrons to the conduction band, as it becomes a hydroxyl. In r²SCAN the lowest such way found has its top 0.69 eV over the start. That is only an upper bound, and has no rate, since the band lies well over its true edge at this k-point. That way is lower than any hop that was found at this charge, so in r²SCAN it would probably ionise first.", "hops": [{"hop": "H moves among the metals", "saddles_on_the_way": 1, "H_moves_Å": [3.58], "film's_change": {"furthest_move": "Ga by 0.97 Å", "move_over_0.5_Å": "1 Ga", "bonds_made": "1 Ga–O"}, "saddle": {"its_unstable_mode_moves_most": "H", "hydrogen": [{"nearest_O_Å": 2.164, "its_metals": "Ga at 1.57 Å (4 O), Zn at 2.03 Å (4 O), In at 2.19 Å (5 O)", "Bader_charge_e": -0.41}], "atoms_within_3.5_Å_of_the_moving_H_xyz": "H 0.00 0.00 0.00; Ga -0.41 1.44 -0.47; Zn -1.47 -1.27 -0.58; O 0.38 -2.13 -0.06; O -2.11 0.34 0.38; In 2.09 -0.66 -0.14; O 1.58 1.26 -1.00; O 1.64 -0.81 1.90; Zn -1.95 -0.10 2.32; Ga 0.36 -2.40 1.86; O -0.71 2.98 0.48; O -1.58 1.88 -1.96; O -1.79 -1.35 -2.57", "imaginary_wavenumber_cm⁻¹": 351}, "end": {"hydrogen_is": "H on metal", "hydrogen": [{"nearest_O_Å": 2.333, "its_metals": "Zn at 1.70 Å (4 O), Ga at 1.71 Å (4 O)", "Bader_charge_e": -0.42}]}, "end_over_the_start_eV": {"r²SCAN": 0.23, "HSE06": 0.25, "DD-PBE0": 0.26, "HISS": 0.32, "HSE06, relaxed": 0.25}, "barrier_eV": {"r²SCAN": 0.83, "HSE06": 0.79, "DD-PBE0": 0.79, "HISS": 0.8}, "barrier's_range_across_methods": {"eV": 0.04, "percent_of_their_mean": 6}, "zero-point_change_eV": 0.0, "rates": {"100 °C": {"prefactor_THz": 22.0, "log10_of_the_rate_per_second": {"r²SCAN": 2.1, "HSE06": 2.7, "DD-PBE0": 2.7, "HISS": 2.6}, "range_in_decades": 0.6, "H's_rate_over_D's": 1.2}, "250 °C": {"prefactor_THz": 26.0, "log10_of_the_rate_per_second": {"r²SCAN": 5.4, "HSE06": 5.8, "DD-PBE0": 5.8, "HISS": 5.7}, "range_in_decades": 0.4, "H's_rate_over_D's": 1.2}, "400 °C": {"prefactor_THz": 28.0, "log10_of_the_rate_per_second": {"r²SCAN": 7.2, "HSE06": 7.5, "DD-PBE0": 7.5, "HISS": 7.5}, "range_in_decades": 0.3, "H's_rate_over_D's": 1.2}}, "notes": ["At the saddle, relaxing in HSE06 led to another structure, with a move of 0.6 Å, so that has no value."]}, {"hop": "H moves among the metals", "saddles_on_the_way": 1, "H_moves_Å": [2.39], "film's_change": {"furthest_move": "Ga by 0.98 Å", "move_over_0.5_Å": "1 Ga, 1 O and 1 Zn", "bonds_made": "1 Ga–O and 1 Zn–O"}, "saddle": {"its_unstable_mode_moves_most": "H", "hydrogen": [{"nearest_O_Å": 2.321, "its_metals": "Zn at 1.64 Å (4 O)", "Bader_charge_e": -0.42}], "atoms_within_3.5_Å_of_the_moving_H_xyz": "H 0.00 0.00 0.00; Zn -1.52 -0.14 0.61; O 2.06 -1.01 0.33; O -1.60 0.38 -1.66; Ga 0.53 -2.34 0.21; O -1.01 1.03 2.16; O -0.96 -2.08 1.36; Ga -0.24 1.54 -2.19; O 0.59 -1.97 -1.75; Ga 2.68 0.52 1.13; Zn -1.19 -1.33 -2.44; In 2.38 -0.72 -1.72; O 1.53 1.08 -2.47; O -0.54 3.05 -1.19; Ga 0.45 1.14 3.27", "imaginary_wavenumber_cm⁻¹": 154}, "end": {"hydrogen_is": "H on metal", "hydrogen": [{"nearest_O_Å": 2.217, "its_metals": "Ga at 1.66 Å (5 O), Zn at 1.67 Å (4 O)", "Bader_charge_e": -0.43}]}, "end_over_the_start_eV": {"r²SCAN": 0.63, "HSE06": 0.54, "DD-PBE0": 0.54, "HISS": 0.51}, "barrier_eV": {"r²SCAN": 0.87, "HSE06": 0.83, "DD-PBE0": 0.83, "HISS": 0.85, "HSE06, relaxed": 0.84}, "barrier's_range_across_methods": {"eV": 0.04, "percent_of_their_mean": 5}, "zero-point_change_eV": -0.03, "rates": {"100 °C": {"prefactor_THz": 44.0, "log10_of_the_rate_per_second": {"HSE06": 2.4, "DD-PBE0": 2.4, "HISS": 2.2, "HSE06, relaxed": 2.3}, "range_in_decades": 0.2, "H's_rate_over_D's": 1.4}, "250 °C": {"prefactor_THz": 39.0, "log10_of_the_rate_per_second": {"HSE06": 5.6, "DD-PBE0": 5.6, "HISS": 5.4, "HSE06, relaxed": 5.5}, "range_in_decades": 0.1, "H's_rate_over_D's": 1.3}, "400 °C": {"prefactor_THz": 36.0, "log10_of_the_rate_per_second": {"HSE06": 7.3, "DD-PBE0": 7.3, "HISS": 7.2, "HSE06, relaxed": 7.3}, "range_in_decades": 0.1, "H's_rate_over_D's": 1.2}}, "notes": ["At the saddle, in r²SCAN, the highest filled level lies over the conduction edge or within 0.3 eV of it, so in a larger cell the band may take its electrons.", "At the end, relaxing in HSE06 led to another structure, with a move of 0.6 Å, so that has no value."]}]}], "note_on_the_runs": "A run of rough relaxations has up to four, with the time of all and the steps of the longest.", "run_times": ["rough r²SCAN relaxations of a search, in our DFT code, 10 runs (162 atoms): 146 to 456 s each on 8 vCPUs (AMD EPYC).", "rough r²SCAN bands, with their saddles and descents, in our DFT code, 44 runs (162 atoms): 114 to 1,759 s each on 8 vCPUs (AMD EPYC).", "a rough r²SCAN saddle and its descents, in our DFT code, 2 runs (162 atoms): 494 to 531 s each on 4 vCPUs (Intel Xeon).", "r²SCAN saddle search and single point, in our DFT code, 7 runs (162 atoms): 236 to 412 s each on 8 vCPUs (AMD EPYC, AMD EPYC 9755).", "single points in HSE06, DD-PBE0, HISS, with the search for lower states, in our DFT code, 2 runs (162 atoms): 38 s each on one H100.", "HSE06 saddle search and single point, in our DFT code (162 atoms): 29 s on one H100.", "r²SCAN relaxation and single point, in our DFT code, 6 runs (162 atoms): 208 to 275 s each on 8 vCPUs (AMD EPYC, AMD EPYC 9755).", "HSE06 relaxation and single point, in our DFT code (162 atoms): 24 s on one H100.", "the whole cell's rough r²SCAN force constants, by finite differences, in our DFT code, 7 runs (162 atoms): 157 to 198 s each on one H200.", "the whole cell's rough r²SCAN force constants, by finite differences, in our DFT code, 2 runs (162 atoms): 166 to 178 s each on one H100.", "single points in HSE06, DD-PBE0, HISS, with the search for lower states, in our DFT code, 10 runs (162 atoms): 36 to 87 s each on one H200.", "HSE06 saddle search and single point, in our DFT code, 5 runs (162 atoms): 25 to 47 s each on one H200.", "HSE06 relaxation and single point, in our DFT code, 5 runs (162 atoms): 21 to 29 s each on one H200.", "single points in r²SCAN, HSE06, DD-PBE0, HISS, with the search for lower states, in our DFT code, 2 runs (162 atoms): 40 to 57 s each on one H100."]}